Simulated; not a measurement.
{"formula": "BaLaGa", "space_group": "P4/nmm", "property": "Bader charges", "method": {"name": "r²SCAN+rVV10, with Bader's analysis of the density", "program": "our DFT code", "known_error": "In our tests on over 100 crystals, our DFT code's and VASP's mean charges of an element differed by 0.01 e in the median, and by about 0.3 e at most, in perchlorates, where our DFT code's match a calculation with all the electrons."}, "notes": ["A Bader charge is not an oxidation state: in a salt it's usually smaller, and in an alloy it also counts how the atoms share the space.", "Our own script averages the atoms' charges, and gives any maximum of the density on a bond between two like atoms of a non-metal or metalloid to those atoms.", "Electrons between the atoms, as in an electride, count as an atom's unless the density has a maximum there.", "The remaining notes are on the crystal's structure and ground state.", "r²SCAN+rVV10 can give a metal moments that are too large, or that the real one lacks, and can choose the wrong order."], "caution": "The crystal's structure or ground state is in some doubt; see the notes after the results.", "values": {"mean_charges_e": {"Ba": 0.71, "La": 0.83, "Ga": -1.54}, "mean_basin_volumes_Å3": {"Ba": 43.0, "La": 28.4, "Ga": 36.8}}, "structure": {"origin_choice": 2, "cell": {"a": 4.043, "c": 13.239}, "sites": [["Ba", "2c", 0.25, 0.25, 0.1485], ["La", "2c", 0.25, 0.25, 0.4114], ["Ga", "2c", 0.25, 0.25, 0.6932]], "relaxed_in": "r²SCAN+rVV10", "starting_structure": "a calculated one from the Alexandria database"}, "ground_state": {"method": "r²SCAN+rVV10", "program": "our DFT code", "energy_above_hull_meV_per_atom": 63, "magnetic_order": "antiferromagnetic", "kind_of_order_is_decided_in_this_method": false}, "notes_on_the_results": {"notes": ["The remaining notes are on the crystal's structure and ground state.", "The crystal's relaxation began in space group Pmmn with 6 atoms in the primitive cell, and ended within 0.03 Å of the higher symmetry of space group P4/nmm.", "The magnetic order is undecided, since the lowest states are too close to rank with confidence."]}, "run_times": {"this_property": ["Our DFT code, r²SCAN+rVV10 single point with Bader charges (12 atoms, 192 k-points, spin-polarised): 64 s on 16 vCPUs (Intel Xeon)."]}}